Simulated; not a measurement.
{"material": "amorphous Sb₃₄Ge₁₅Se₅₁", "family": "selector and phase-change alloys", "design": {"base": "Se", "second": "Sb", "second_percent": 34, "third": "Ge", "third_percent": 15, "fourth": null, "fourth_percent": 0}, "nominal_atomic_percent": {"Ge": 15.0, "Sb": 34.0, "Se": 51.0}, "method": "One cell of this glass, which learned potentials quenched from the melt and DFT then relaxed. One cell's values scatter about the glass's. The melts were cooled under a load, which was chosen to bring six trial glasses near their measured densities. So fast a quench leaves more disorder than a real glass has, and the composition may really crystallise or unmix. VASP then calculated the cells in r²SCAN+rVV10 at one k-point, without spin. A cell counts as relaxed if no force is over 0.15 eV/Å. A learned potential proposes how the ions follow a strain or a field, and directions in which it slides are pinned. That can leave one cell's modulus a fifth too high. The moduli are Voigt's averages, an upper bound. Neighbours are counted within 0.4 Å of the sum of their covalent radii but not across four-membered rings, and their means are over the atoms. The mean bond length averages each kind of bond's median. The formation energy is from the elements' crystals and molecules, whose runs had their own cutoff and k-meshes, with no correction. The electrons' responses are plain r²SCAN's. The spectrum is of independent electrons on a finer mesh, with the empty bands raised by HSE06's shift. Tauc's line is fitted where α is 100,000 to 400,000 per cm. The index is at 1550 nm, from that spectrum alone. The index leaves out the defects' absorption, below the Tauc gap or under 0.25 eV in r²SCAN. A nearly gapless cell's index can be a fifth from the others'.", "check_against_measurements": {"summary": "Against measurements on chalcogenide films and glasses, this method's mean error, and its root-mean-square error in a change, were: density 3% low and 4% (32 cases, and 1 with no value); Young's modulus 14% low and 20% (32 cases); index 7% high and 11% (18 cases); dielectric constant κ 4% high and 24% (8 cases, and 2 with no value); Tauc gap 22% low and 29% (27 cases). Over amorphous materials of all sorts, they were 1% high and 2% for 50 bond lengths, and 1% high and 13% for 53 coordination numbers. Between like materials the Tauc gap did no better than predicting no change. There were too few cases to judge dielectric constant κ. No formation energy or thermal conductivity was compared.", "properties": {"density": {"bar": "met", "least_change_taken_as_resolved": "10%"}, "Young's modulus": {"bar": "missed, with an error in a change of 20%, against a bar of 13% and 44% for predicting no change", "least_change_taken_as_resolved": "22%"}, "refractive index": {"bar": "missed, with an error in a change of 11%, against a bar of 3.5% and 22% for predicting no change", "least_change_taken_as_resolved": "13%"}, "mean bond length": {"bar": "missed, with an error in a change of 2.7% among films, against a bar of 2% and 22% for predicting no change", "least_change_taken_as_resolved": "4%"}, "mean coordination number": {"bar": "missed, with an error in a change of 13% (15% among films), against a bar of 10% and 69% for predicting no change", "least_change_taken_as_resolved": "17%"}}, "failed": {"Tauc gap, between like materials": "an error in a change of 29%, against a bar of 9% and 24% for predicting no change"}}, "atoms_in_the_cell": {"Ge": 15, "Sb": 34, "Se": 51}, "density_g_per_cm3": 5.088, "youngs_modulus_gpa": 21.013, "mean_coordination": 2.76, "mean_bond_length_angstrom": 2.602, "formation_energy_ev_per_atom": -0.139, "static_dielectric_constant": 21.949, "refractive_index": 3.408, "tauc_gap_ev": 1.077, "bulk_modulus_gpa": 18.326, "shear_modulus_gpa": 8.027, "electronic_dielectric_constant": 10.731, "hse06_gap_between_levels_at_gamma_ev": 1.2, "failures": [], "structure_from_the_learned_potential": {"cubic_cell_side_angstrom": 14.372, "positions_angstrom": {"Ge": [[9.777, 4.542, 6.68], [14.34, 9.813, 12.775], [2.68, 5.559, 1.372], [10.242, 14.329, 1.615], [3.633, 12.499, 9.028], [3.412, 4.334, 10.235], [6.161, 12.349, 6.958], [13.713, 8.123, 10.138], [10.131, 7.021, 3.742], [0.401, 13.824, 2.271], [0.689, 8.721, 6.744], [3.777, 12.609, 2.894], [2.52, 5.909, 5.272], [4.057, 1.322, 7.645], [2.106, 10.853, 10.057]], "Sb": [[2.35, 3.867, 12.608], [7.157, 11.826, 0.523], [1.409, 8.92, 1.888], [11.305, 6.041, 11.954], [5.874, 9.098, 9.188], [4.462, 5.542, 13.728], [6.316, 5.035, 8.158], [1.782, 7.771, 12.73], [8.241, 4.108, 14.04], [7.082, 0.0, 13.523], [8.399, 10.166, 12.919], [8.458, 8.968, 6.265], [8.698, 8.08, 0.563], [11.686, 9.904, 12.455], [3.194, 1.155, 12.355], [12.96, 0.941, 8.425], [11.668, 0.464, 4.128], [7.648, 11.357, 8.935], [5.907, 9.061, 12.082], [13.968, 12.065, 5.691], [12.274, 12.686, 9.542], [14.046, 4.713, 7.861], [10.114, 1.045, 7.925], [11.021, 4.031, 2.835], [6.13, 13.83, 3.144], [6.372, 9.678, 3.16], [0.671, 0.413, 13.635], [5.859, 13.083, 10.414], [8.315, 5.007, 10.236], [11.461, 11.456, 7.075], [0.166, 2.926, 0.7], [3.201, 2.18, 5.182], [11.338, 1.846, 12.38], [4.599, 0.825, 0.458]], "Se": [[5.559, 1.739, 4.181], [10.285, 6.905, 6.16], [5.054, 2.724, 9.396], [7.895, 2.889, 11.739], [13.877, 1.742, 3.012], [0.537, 6.523, 0.824], [3.922, 11.62, 6.833], [6.256, 0.293, 7.586], [4.925, 6.11, 10.434], [3.303, 12.822, 0.594], [13.755, 5.756, 11.056], [3.777, 10.313, 3.518], [13.405, 7.289, 7.767], [7.929, 7.592, 8.579], [3.235, 9.096, 0.027], [14.032, 10.53, 0.668], [2.842, 7.763, 6.768], [2.407, 3.269, 2.023], [14.032, 9.377, 4.776], [10.046, 13.453, 6.154], [11.245, 8.671, 10.225], [11.498, 4.093, 13.859], [6.242, 7.761, 1.425], [6.257, 8.131, 5.313], [8.713, 5.257, 2.999], [12.205, 6.336, 2.881], [13.819, 1.68, 11.627], [0.405, 4.842, 5.268], [11.788, 7.725, 13.892], [7.21, 12.142, 4.865], [10.522, 4.29, 8.916], [0.944, 11.806, 11.851], [2.331, 0.102, 8.784], [2.802, 8.648, 10.368], [3.306, 6.927, 3.241], [0.438, 10.616, 8.248], [8.338, 1.315, 1.049], [2.034, 13.609, 4.167], [7.718, 3.695, 6.197], [5.777, 3.715, 0.648], [12.722, 12.533, 3.342], [4.893, 11.468, 12.251], [10.023, 13.937, 10.068], [9.594, 9.27, 3.582], [4.417, 4.494, 5.462], [8.062, 6.536, 12.952], [11.766, 14.312, 14.093], [11.49, 3.458, 5.441], [2.155, 4.228, 8.209], [9.491, 12.049, 1.682], [13.799, 0.53, 6.038]]}}, "structure_relaxed_by_dft": {"cubic_cell_side_angstrom": 14.456, "positions_angstrom": {"Ge": [[9.774, 4.55, 6.641], [0.021, 9.897, 12.866], [2.751, 5.566, 1.426], [10.444, 0.143, 1.469], [3.603, 12.583, 9.085], [3.408, 4.375, 10.332], [6.121, 12.399, 6.97], [13.82, 8.137, 10.146], [10.233, 7.131, 3.754], [0.384, 13.894, 2.353], [0.717, 8.754, 6.814], [3.774, 12.675, 2.884], [2.49, 5.958, 5.283], [4.014, 1.336, 7.727], [2.114, 10.942, 10.151]], "Sb": [[2.351, 3.873, 12.705], [7.322, 11.979, 0.587], [1.401, 8.903, 1.944], [11.364, 6.01, 11.942], [5.878, 9.071, 9.269], [4.49, 5.524, 13.814], [6.326, 5.086, 8.214], [1.843, 7.866, 12.802], [8.331, 4.128, 14.092], [7.245, 0.04, 13.617], [8.451, 10.271, 12.995], [8.507, 8.967, 6.313], [8.799, 8.135, 0.501], [11.805, 9.875, 12.592], [3.157, 1.143, 12.484], [12.774, 1.061, 8.474], [11.797, 0.416, 4.258], [7.597, 11.379, 8.955], [5.961, 9.087, 12.202], [14.131, 12.118, 5.851], [12.255, 12.912, 9.679], [14.049, 4.76, 8.193], [9.941, 0.945, 7.871], [11.188, 4.156, 2.837], [6.104, 13.941, 3.128], [6.474, 9.737, 3.121], [0.627, 0.426, 13.73], [5.85, 13.126, 10.474], [8.357, 4.95, 10.276], [11.617, 11.513, 7.232], [0.237, 2.936, 0.824], [3.144, 2.215, 5.257], [11.558, 2.019, 12.115], [4.656, 0.748, 0.447]], "Se": [[5.522, 1.714, 4.276], [10.332, 6.917, 6.18], [5.021, 2.748, 9.477], [8.018, 2.831, 11.789], [13.992, 1.768, 3.118], [0.6, 6.487, 0.853], [3.881, 11.639, 6.899], [6.197, 0.239, 7.727], [4.977, 6.131, 10.518], [3.277, 12.906, 0.574], [13.871, 5.633, 10.942], [3.852, 10.376, 3.494], [13.46, 7.331, 7.769], [7.945, 7.537, 8.643], [3.243, 9.135, 0.118], [14.1, 10.507, 0.701], [2.883, 7.841, 6.761], [2.497, 3.271, 2.113], [14.126, 9.515, 4.879], [10.121, 13.362, 6.16], [11.362, 8.745, 10.311], [11.678, 4.058, 13.795], [6.324, 7.839, 1.341], [6.298, 8.203, 5.337], [8.861, 5.36, 2.928], [12.339, 6.485, 2.93], [14.139, 1.732, 11.654], [0.398, 4.96, 5.371], [11.977, 7.606, 13.901], [7.192, 12.266, 4.877], [10.504, 4.248, 8.886], [0.927, 11.941, 11.898], [2.256, 0.082, 8.821], [2.851, 8.746, 10.477], [3.404, 6.946, 3.271], [0.364, 10.549, 8.407], [8.347, 1.366, 1.165], [2.077, 13.725, 4.184], [7.692, 3.783, 6.158], [5.882, 3.72, 0.58], [12.85, 12.571, 3.504], [4.942, 11.494, 12.334], [9.908, 14.011, 10.067], [9.646, 9.367, 3.641], [4.37, 4.505, 5.566], [8.24, 6.568, 12.91], [11.397, 14.39, 13.643], [11.561, 3.538, 5.444], [2.126, 4.352, 8.317], [9.673, 12.302, 1.676], [13.832, 0.57, 6.188]]}}, "run_times": ["melt and quench on a learned NEP in LAMMPS, and an anneal on PET-MAD-S 1.6, 6 runs (100 atoms): 1,089 to 1,345 s each on 4 vCPUs (AMD EPYC).", "r²SCAN+rVV10 relaxation in VASP, 6 runs (100 atoms): 317 to 2,112 s each on 16 vCPUs (AMD EPYC, Intel Xeon).", "r²SCAN response to a field in VASP, with no result: 9,699 s on 16 vCPUs (AMD EPYC).", "r²SCAN+rVV10 elastic constants in VASP, 6 runs (100 atoms): 649 to 1,193 s each on 16 vCPUs (AMD EPYC, Intel Xeon).", "HSE06 levels in VASP, 4 runs (100 atoms): 200 to 274 s each on 16 vCPUs (AMD EPYC).", "r²SCAN optical spectrum in VASP, 4 runs (100 atoms): 324 to 557 s each on 16 vCPUs (AMD EPYC, Intel Xeon).", "r²SCAN response to a field in VASP, 3 runs (100 atoms): 1,813 to 4,313 s each on 16 vCPUs (AMD EPYC).", "r²SCAN+rVV10 force constants in VASP, 3 runs (100 atoms): 376 to 806 s each on 16 vCPUs (AMD EPYC, Intel Xeon)."]}